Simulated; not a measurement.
{"material": "amorphous InGaZnO₄", "defect": "C in place of O", "method": "These results are calculated by density functional theory, in the hybrid HSE06 unless a key names another functional. The film is modelled by 6 periodic cells, with no surface, which were chosen from 8 for a low energy and a wide gap. First the learned potential PET-MAD-S 1.6 quenched them from the melt at about 60 K/ps, with springs to keep hot anions from pairing. r²SCAN then aged each by keeping whichever of over 100 local disturbances lowered it, and r²SCAN+rVV10 relaxed it to zero stress. Plain r²SCAN then relaxed its atoms once more. Each site is a random O atom of a cell. The film only relaxes about the defect, and isn't melted or annealed with it, so an impurity that was there during growth may be bonded otherwise. Our plane-wave PAW DFT code relaxed each charge at fixed volume and spin, first in r²SCAN (500 eV) from distorted starts and from the neighbouring charges' structures, and then in HSE06 (450 eV) from the best of those, at the k-point (¼, ¼, ¼), with Γ too for the band edges. Spin–orbit coupling and zero-point motion are left out. Charged cells have Kumagai and Oba's correction, and vertical levels that of Gake et al., both in our own code, with the film's dielectric constants from perturbation theory in r²SCAN, at Γ in one to three of its cells.", "known_error": "In our tests, mostly on vacancies, H and main-group guests in oxides and nitrides, a site's thermodynamic level in HSE06 moved by 0.05 eV in VASP at the same structures (root mean square), by 0.2 in a cell four times as large, and by 0.2 with 60% more starts, which moved a mean of six sites by 0.1. Most hardly moved, and a few by 1 eV or more. Those starts moved HSE06's vertical levels by 0.4 eV, and formation energies in both HSE06 and r²SCAN by 0.2, apart from two sites in Si₃N₄. Where we compared them, HSE06's gaps of such cells lay from about 1.5 eV under measured ones (SiO₂ and AlN) to about 1 over (Nb₂O₅), so whether a level near an edge is in a real film's gap isn't settled.", "check_against_measurements": "In HSE06, eleven vertical levels in amorphous oxides were 0.9 eV from measured absorption, photoemission and detrapping energies (root mean square), which misses our bar of 0.6, though an absorption also has the attraction that these leave out. The error in a change was 1.2 eV, against 2.1 for predicting none. HSE06's thermodynamic levels in two silicate glasses failed against redox potentials in melts: under 80% of pairs were in order, and changes were worse than predicting none. A melt compensates each charge and these cells don't, and the errors follow the defect's charge, by about 1 eV for each unit.", "warnings": [], "definitions": "A level is the Fermi level at which two relaxed charges are equal in energy, whatever barrier lies between them. A vertical level keeps the atoms of its first charge, and has no attraction between electron and hole. Each method's edges are its own highest filled and lowest empty levels of the same cell with nothing added. They can be tail states, and they and the film's own traps can lie on the miscoordinated atoms that a fast quench leaves. U is the level at which a charge gains an electron less that at which it loses one. It is given only at sites where every carrier is on or beside the defect, so its mean needn't be the difference of the mean levels. A carrier counts as spread if under about half of it lies in a sphere of 15 atoms' volume. So small a cell can't hold a shallow, hydrogen-like state. A state with no unpaired electron is spin-restricted. Each method has its own state of each charge, which is the lowest that it found, except that one with a spread carrier has to be 0.7 eV lower to count, and one with a carrier trapped elsewhere 0.5 eV. Charges that weren't tried can be lower, as the film itself can trap further carriers. A bond is any contact within 0.45 Å of the covalent radii's sum that no third atom bridges at over 80°. Formation energies have the Fermi level at the method's own valence edge, and exchange atoms with graphite and O₂ molecules. They leave out what the glass itself gained, where undoing the defect shows a gain. An atom's spin or share is that in its Voronoi cell.", "charges_tried": ["+2", "+1", "0", "−1", "−2"], "site": "6 of 6", "place_angstrom": [4.25, 0.77, 0.54], "bonds_of_the_O_that_was_there_in_r2scan": "Zn at 2.00, Zn at 2.09, In at 2.14, In at 2.20 Å", "the_host_cells_atoms_by_number_of_bonds_in_r2scan": {"Ga": {"4": 10, "5": 4, "6": 1}, "In": {"5": 8, "6": 7}, "O": {"3": 29, "4": 31}, "Zn": {"3": 1, "4": 10, "5": 4}}, "structure_before_relaxing_made_from_the_r2scan_host": {"lattice_angstrom": [[10.852, 0.009, 0.116], [0.005, 11.096, 0.023], [0.115, 0.02, 10.898]], "positions_angstrom": {"Ga1": [1.98, 8.16, 0.97], "Ga2": [5.51, 4.21, 3.62], "Ga3": [10.78, 1.68, 2.45], "Ga4": [3.16, 4.22, 8.77], "Ga5": [2.85, 0.72, 4.8], "Ga6": [7.01, 8.14, 6.9], "Ga7": [9.15, 3.21, 10.74], "Ga8": [-0.01, 5.17, 2.72], "Ga9": [3.76, 7.09, 9.47], "Ga10": [5.55, 5.18, 7.57], "Ga11": [4.86, 7.73, 2.02], "Ga12": [4.9, 6.99, 5.09], "Ga13": [1.64, 10.48, 9.37], "Ga14": [3.97, 1.52, 7.95], "Ga15": [0.06, 2.41, 5.04], "In16": [0.74, 5.44, 10.12], "In17": [9.33, 0.13, 10.84], "In18": [3.83, 9.48, 6.91], "In19": [6.89, 8.58, 10.39], "In20": [1.81, 6.89, 6.87], "In21": [9.7, 8.4, 8.48], "In22": [9.42, 7.43, 0.89], "In23": [0.25, 2.29, 8.01], "In24": [10.63, 9.72, 3.07], "In25": [7.03, 9.74, 2.78], "In26": [8.84, 0.07, 5.67], "In27": [7.78, 1.88, 2.81], "In28": [2.65, 11.22, 1.82], "In29": [6.36, 1.34, 10.68], "In30": [6.59, 5.05, 0.94], "O31": [7.24, 0.03, 4.24], "O32": [2.4, 2.44, 8.46], "O33": [6.36, 2.83, 1.26], "O34": [9.89, 6.07, 4.13], "O35": [5.69, 9.21, 1.35], "O36": [6.45, 10.56, 9.72], "O37": [4.61, 5.48, 9.2], "O38": [7.52, 0.29, 1.38], "O39": [4.84, 8.38, 10.06], "O40": [3.23, 7.75, 5.34], "O41": [2.32, 6.85, 10.66], "O42": [8.4, 1.73, 9.76], "O43": [2.53, 4.11, 10.57], "O44": [-0.14, 0.96, 6.41], "O45": [4.26, 1.05, 6.19], "O46": [8.71, 8.5, 2.8], "O47": [10.74, 3.49, 9.83], "O48": [7.59, 7.55, 8.59], "O49": [2.96, 8.03, 8.11], "O50": [9.97, 6.67, 9.68], "O51": [7.92, 4.44, 10.33], "O52": [2.38, 10.36, 5.8], "O53": [7.41, 1.24, 6.77], "O54": [4.79, 6.08, 1.21], "O55": [9.07, 9.21, 10.45], "O56": [1.63, 5.49, 5.31], "O57": [1.62, 2.02, 1.53], "O58": [10.26, 9.62, 5.09], "O59": [10.41, 0.04, 1.59], "O60": [4.02, 0.57, 3.37], "O61": [1.85, 5.41, 2.53], "O62": [0.33, 8.14, 1.71], "O63": [2.05, 2.44, 4.96], "O64": [2.31, 9.88, 11.06], "O65": [9.35, 2.55, 1.52], "O66": [4.03, 3.65, 2.54], "O67": [5.84, 9.59, 6.77], "O68": [3.09, 8.12, 2.42], "O69": [3.36, 10.88, 8.65], "O70": [6.24, 2.58, 4.07], "O71": [5.53, 6.85, 6.8], "O72": [7.85, 7.39, 5.49], "O73": [10.42, 3.55, 6.54], "O74": [10.58, 7.14, 6.85], "O75": [5.79, 7.75, 3.66], "O76": [4.19, 3.95, 7.16], "O77": [1.3, 11.23, 3.43], "O78": [8.48, 9.68, 7.24], "O79": [10.24, 5.44, 1.14], "O80": [9.61, 1.44, 4.08], "O81": [7.25, 4.56, 7.67], "O82": [7.41, 6.98, 0.69], "O83": [0.5, 0.83, 9.68], "O84": [4.46, 5.23, 4.71], "O85": [0.61, 9.52, 8.22], "O86": [7.01, 5.08, 3.0], "O87": [1.76, 5.32, 8.25], "O88": [5.48, 2.07, 8.86], "O89": [0.21, 3.41, 3.37], "Zn90": [6.93, 10.81, 7.91], "Zn91": [4.45, 10.25, 10.31], "Zn92": [3.23, 5.01, 1.14], "Zn93": [7.74, 6.73, 3.68], "Zn94": [10.51, 5.32, 5.87], "Zn95": [1.59, 2.38, 10.54], "Zn96": [7.19, 2.69, 8.01], "Zn97": [9.67, 7.8, 5.23], "Zn98": [2.2, 3.36, 3.05], "Zn99": [2.99, 4.13, 5.66], "Zn100": [5.96, 1.13, 5.34], "Zn101": [0.63, 10.22, 6.4], "Zn102": [4.82, 1.91, 2.2], "Zn103": [8.26, 5.74, 8.96], "Zn104": [2.43, 6.71, 3.83], "C105": [4.25, 0.77, 0.54]}}, "gap_in_hse06_ev": 2.77, "gap_in_r2scan_ev": 1.54, "levels": [{"charges": "+2/+1", "above_valence_edge_in_hse06_ev": 2.95, "below_conduction_edge_in_hse06_ev": -0.18, "above_valence_edge_in_r2scan_ev": 1.95, "notes_on_hse06": ["Here it lies above the conduction edge, so charge +1 is at best metastable.", "Here a carrier lies mainly on the film's atoms beyond the defect's first neighbours at charge +2 and +1, in a trap that the film has anyway or that the defect made."]}, {"charges": "+1/0", "above_valence_edge_in_hse06_ev": 2.65, "below_conduction_edge_in_hse06_ev": 0.12, "notes_on_hse06": ["Here neither charge is the lowest anywhere in the gap.", "Here a carrier lies mainly on the film's atoms beyond the defect's first neighbours at charge +1 and 0, in a trap that the film has anyway or that the defect made."]}, {"charges": "0/−1", "above_valence_edge_in_hse06_ev": 4.16, "below_conduction_edge_in_hse06_ev": -1.39, "notes_on_hse06": ["Here it lies above the conduction edge, so charge −1 is at best metastable.", "Here a carrier lies mainly on the film's atoms beyond the defect's first neighbours at charge 0, in a trap that the film has anyway or that the defect made."]}, {"charges": "−1/−2", "above_valence_edge_in_hse06_ev": 2.58, "below_conduction_edge_in_hse06_ev": 0.19, "above_valence_edge_in_r2scan_ev": 1.59, "notes_on_hse06": ["Here neither charge is the lowest anywhere in the gap."]}, {"charges": "+2/0", "above_valence_edge_in_hse06_ev": 2.8, "below_conduction_edge_in_hse06_ev": -0.03, "notes_on_hse06": ["Here it lies above the conduction edge, so charge 0 is at best metastable.", "Here a carrier lies mainly on the film's atoms beyond the defect's first neighbours at charge +2 and 0, in a trap that the film has anyway or that the defect made."]}, {"charges": "0/−2", "above_valence_edge_in_hse06_ev": 3.37, "below_conduction_edge_in_hse06_ev": -0.6, "notes_on_hse06": ["Here it lies above the conduction edge, so charge −2 is at best metastable.", "Here a carrier lies mainly on the film's atoms beyond the defect's first neighbours at charge 0, in a trap that the film has anyway or that the defect made."]}], "vertical_levels": [{"from_charge": "−1", "to_charge": "0", "above_valence_edge_in_hse06_ev": 1.81, "below_conduction_edge_in_hse06_ev": 0.95}, {"from_charge": "−2", "to_charge": "−1", "above_valence_edge_in_hse06_ev": 1.2, "below_conduction_edge_in_hse06_ev": 1.57}], "states_in_hse06": [{"charge": "+2", "unpaired_electrons": 0, "carriers": "some trapped elsewhere in the film", "lowest_of_the_charges_tried_at_fermi_levels": "throughout the gap", "formation_energy_in_r2scan_ev": 1.54, "correction_included_in_hse06_ev": 0.95, "bonds_of_the_added_C": "O at 1.26, O at 1.27, In at 2.14 Å", "new_bonds_between_anions": ["O57–C105 at 1.27 Å", "O88–C105 at 1.26 Å"], "shortest_new_or_shortened_unbridged_contacts_between_the_films_cations": ["In24–In28 at 2.79 Å"], "trapped_pairs": [{"what": "a pair of electrons", "mainly_on": [{"atom": "In28", "share": 0.26, "from_the_added_atom_angstrom": 5.8, "bonds": "O at 2.14, O at 2.23, O at 2.24, O at 2.26, In at 2.79 Å"}, {"atom": "In24", "share": 0.17, "from_the_added_atom_angstrom": 6.9, "bonds": "O at 2.04, O at 2.12, O at 2.16, O at 2.23, In at 2.79 Å"}]}], "other_minima": [{"uncorrected_energy_over_this_in_hse06_ev": 0.07, "unpaired_electrons": 0}], "unpaired_electrons_tried_in_either_method": [0, 2], "starts": {"HSE06": 3, "r²SCAN": 22}, "largest_force_ev_per_angstrom": 0.012, "relaxed_positions_of_atoms_that_moved_over_0.15_angstrom": {"Ga1": [2.01, 8.18, 0.82], "Ga2": [5.61, 4.04, 3.84], "Ga3": [10.66, 1.88, 2.52], "Ga4": [3.02, 4.21, 8.63], "Ga5": [3.12, 1.11, 4.86], "Ga11": [5.03, 7.62, 1.66], "Ga12": [5.08, 7.13, 4.92], "Ga14": [3.56, 1.51, 7.82], "Ga15": [-0.05, 2.44, 5.18], "In17": [9.65, -0.04, 11.08], "In23": [0.05, 2.18, 8.21], "In24": [10.77, 9.49, 3.01], "In27": [7.76, 1.83, 3.08], "In28": [2.6, 9.54, 3.64], "In29": [6.8, 1.2, 11.0], "In30": [6.61, 4.99, 1.1], "O32": [2.12, 2.57, 8.1], "O33": [6.13, 2.55, 1.9], "O35": [5.64, 9.39, 1.32], "O36": [6.25, 10.55, 9.77], "O38": [7.75, 0.18, 1.57], "O39": [4.87, 8.02, 10.4], "O40": [3.43, 8.07, 5.09], "O42": [8.65, 1.5, 10.05], "O43": [2.4, 3.99, 10.44], "O44": [-0.21, 1.0, 6.56], "O45": [4.36, 1.21, 6.23], "O47": [10.52, 3.57, 9.76], "O49": [3.08, 8.02, 7.99], "O50": [9.83, 6.6, 9.66], "O51": [7.73, 4.28, 10.43], "O52": [2.43, 10.56, 5.65], "O53": [7.59, 1.27, 6.89], "O54": [4.75, 5.77, 1.39], "O57": [3.78, 1.53, 0.18], "O59": [10.55, 0.11, 1.91], "O60": [3.8, 0.21, 3.4], "O61": [1.85, 5.26, 2.44], "O62": [0.27, 8.29, 1.18], "O63": [1.86, 2.43, 5.07], "O64": [2.59, 9.76, 10.83], "O65": [9.19, 2.66, 1.68], "O66": [4.02, 3.0, 3.68], "O68": [3.21, 7.9, 2.23], "O69": [3.26, 10.89, 8.44], "O70": [6.79, 2.89, 4.77], "O72": [7.79, 7.62, 5.39], "O73": [9.96, 3.6, 6.51], "O75": [5.91, 7.8, 3.41], "O77": [1.55, 13.19, 1.86], "O82": [7.24, 7.02, 0.78], "O83": [0.67, 0.78, 9.85], "O84": [4.47, 5.43, 4.46], "O88": [4.73, 2.23, 9.13], "O89": [0.07, 3.53, 3.55], "Zn90": [7.0, 10.89, 8.04], "Zn91": [4.5, 9.98, 10.62], "Zn92": [3.04, 5.18, 0.84], "Zn95": [1.84, 2.14, 10.84], "Zn96": [7.92, 3.22, 6.54], "Zn99": [3.05, 4.13, 5.5], "Zn100": [6.12, 1.17, 5.56], "Zn102": [4.4, 1.64, 2.25], "Zn103": [8.16, 5.62, 9.01], "Zn104": [2.74, 6.41, 3.72], "C105": [4.76, 1.8, -0.58]}}, {"charge": "+1", "unpaired_electrons": 1, "carriers": "some trapped elsewhere in the film", "formation_energy_in_r2scan_ev": 3.5, "correction_included_in_hse06_ev": 0.55, "bonds_of_the_added_C": "O at 1.33, O at 1.41, O at 1.43, In at 2.21 Å", "new_bonds_between_anions": ["O33–C105 at 1.33 Å", "O57–C105 at 1.43 Å", "O88–C105 at 1.41 Å"], "shortest_new_or_shortened_unbridged_contacts_between_the_films_cations": ["In24–In28 at 2.75 Å"], "atoms_with_most_spin": [{"atom": "In27", "spin": 0.38, "from_the_added_atom_angstrom": 4.4, "bonds": "O at 2.25, O at 2.25, O at 2.26, O at 2.33, O at 2.34 Å"}], "trapped_pairs": [{"what": "a pair of electrons", "mainly_on": [{"atom": "In28", "share": 0.25, "from_the_added_atom_angstrom": 6.2, "bonds": "O at 2.16, O at 2.17, O at 2.17, O at 2.31, In at 2.75 Å"}, {"atom": "In24", "share": 0.17, "from_the_added_atom_angstrom": 7.2, "bonds": "O at 2.05, O at 2.13, O at 2.20, O at 2.21, In at 2.75 Å"}, {"atom": "O58", "share": 0.1, "from_the_added_atom_angstrom": 8.5, "bonds": "Zn at 1.93, Zn at 2.02, In at 2.07, In at 2.20 Å"}]}], "unpaired_electrons_tried_in_either_method": [1, 3], "starts": {"HSE06": 2, "r²SCAN": 31}, "largest_force_ev_per_angstrom": 0.029, "relaxed_positions_of_atoms_that_moved_over_0.15_angstrom": {"Ga2": [5.59, 4.16, 3.88], "Ga4": [3.32, 4.16, 8.91], "Ga5": [3.05, 0.85, 5.18], "Ga7": [9.47, 3.81, 11.21], "Ga9": [3.79, 7.15, 9.3], "Ga12": [5.05, 7.41, 5.12], "Ga14": [3.73, 1.64, 8.02], "Ga15": [-0.1, 2.36, 5.21], "In16": [0.79, 5.44, 9.82], "In17": [9.64, 0.03, 11.1], "In18": [4.04, 9.59, 7.3], "In19": [6.87, 8.68, 10.21], "In20": [1.87, 6.89, 6.69], "In22": [9.29, 7.37, 0.77], "In23": [-0.1, 2.04, 8.41], "In24": [10.69, 9.34, 3.05], "In26": [8.75, -0.06, 5.61], "In27": [7.82, 1.9, 3.0], "In28": [2.42, 9.39, 3.87], "In29": [6.96, 1.46, 10.69], "In30": [6.33, 5.08, 0.84], "O32": [2.1, 2.55, 8.01], "O33": [4.79, 3.48, 0.58], "O35": [5.59, 9.3, 1.12], "O36": [6.37, 10.77, 9.66], "O38": [7.67, 0.3, 1.41], "O39": [4.92, 8.58, 9.42], "O40": [3.15, 7.75, 5.09], "O41": [2.41, 6.76, 10.57], "O42": [8.83, 1.19, 9.56], "O43": [2.29, 3.99, 10.52], "O44": [-0.29, 1.0, 6.61], "O45": [4.42, 1.05, 6.42], "O47": [10.45, 3.72, 9.66], "O49": [2.82, 8.08, 8.01], "O51": [7.83, 4.2, 10.53], "O52": [2.44, 10.35, 5.97], "O53": [7.59, 1.29, 6.76], "O54": [4.65, 6.18, 1.14], "O56": [1.62, 5.26, 5.36], "O57": [3.99, 1.34, 0.35], "O59": [10.61, -0.04, 1.92], "O60": [3.65, 0.06, 3.64], "O61": [1.92, 5.21, 2.5], "O62": [0.27, 8.0, 1.32], "O63": [1.85, 2.26, 5.12], "O64": [2.56, 9.72, 10.89], "O65": [9.46, 2.36, 1.42], "O66": [4.18, 3.01, 3.44], "O67": [5.62, 9.16, 6.12], "O70": [6.77, 3.0, 4.78], "O73": [9.91, 3.6, 6.42], "O75": [5.88, 8.0, 3.49], "O77": [1.77, 13.06, 2.03], "O78": [8.32, 9.62, 7.26], "O79": [10.17, 5.27, 1.16], "O82": [7.29, 6.97, 0.5], "O83": [0.79, 0.87, 10.01], "O84": [4.67, 5.64, 4.45], "O85": [0.45, 9.69, 8.34], "O86": [6.94, 5.0, 2.84], "O87": [2.0, 5.34, 8.13], "O88": [4.57, 2.62, 9.41], "O89": [0.12, 3.43, 3.51], "Zn90": [7.69, 11.18, 8.3], "Zn91": [4.49, 10.32, 10.5], "Zn92": [3.12, 5.08, 0.91], "Zn95": [2.05, 2.08, 10.98], "Zn96": [7.93, 3.25, 6.5], "Zn98": [2.24, 3.39, 3.38], "Zn99": [2.39, 3.82, 6.4], "Zn100": [6.07, 1.26, 5.48], "Zn102": [3.8, 1.44, 2.31], "Zn103": [8.2, 5.57, 9.05], "Zn104": [2.86, 6.1, 3.93], "C105": [4.84, 2.37, -0.16]}}, {"charge": "0", "unpaired_electrons": 0, "carriers": "some trapped elsewhere in the film", "bonds_of_the_added_C": "O at 1.36, O at 1.41, O at 1.43, In at 2.20 Å", "new_bonds_between_anions": ["O33–C105 at 1.36 Å", "O57–C105 at 1.43 Å", "O88–C105 at 1.41 Å"], "shortest_new_or_shortened_unbridged_contacts_between_the_films_cations": ["In24–In28 at 2.75 Å"], "trapped_pairs": [{"what": "a pair of electrons", "mainly_on": [{"atom": "In28", "share": 0.2, "from_the_added_atom_angstrom": 6.1, "bonds": "O at 2.14, O at 2.17, O at 2.20, O at 2.30, In at 2.75 Å"}, {"atom": "In24", "share": 0.13, "from_the_added_atom_angstrom": 7.2, "bonds": "O at 2.03, O at 2.13, O at 2.20, O at 2.25, In at 2.75 Å"}]}, {"what": "a pair of electrons", "mainly_on": [{"atom": "In27", "share": 0.37, "from_the_added_atom_angstrom": 4.3, "bonds": "O at 2.25, O at 2.32, O at 2.41 Å"}]}], "other_minima": [{"uncorrected_energy_over_this_in_hse06_ev": 1.91, "unpaired_electrons": 0, "carriers": "on or beside the defect"}], "unpaired_electrons_tried_in_either_method": [0, 2], "starts": {"HSE06": 2, "r²SCAN": 39}, "largest_force_ev_per_angstrom": 0.029, "relaxed_positions_of_atoms_that_moved_over_0.15_angstrom": {"Ga1": [1.98, 8.12, 0.81], "Ga2": [5.53, 4.24, 4.04], "Ga3": [10.86, 1.61, 2.59], "Ga4": [3.38, 4.24, 9.0], "Ga5": [3.09, 0.89, 5.16], "Ga7": [9.48, 3.68, 11.24], "Ga9": [3.84, 7.15, 9.29], "Ga10": [5.63, 4.83, 7.26], "Ga12": [4.95, 7.37, 5.12], "Ga14": [3.66, 1.72, 7.98], "Ga15": [-0.12, 2.34, 5.21], "In16": [0.75, 5.41, 9.79], "In17": [9.61, 0.08, 11.16], "In18": [3.98, 9.66, 7.27], "In19": [6.87, 8.7, 10.21], "In20": [1.86, 6.89, 6.72], "In22": [9.27, 7.33, 0.76], "In23": [-0.13, 1.99, 8.45], "In24": [10.66, 9.24, 3.05], "In26": [8.71, -0.04, 5.6], "In27": [7.74, 1.92, 2.99], "In28": [2.39, 9.43, 3.86], "In29": [6.96, 1.55, 10.69], "In30": [6.3, 4.92, 0.96], "O31": [7.09, 0.07, 4.24], "O32": [1.94, 2.44, 7.96], "O33": [4.69, 3.39, 0.67], "O34": [9.95, 6.18, 4.04], "O35": [5.69, 9.16, 1.14], "O36": [6.36, 10.8, 9.67], "O39": [4.92, 8.6, 9.45], "O40": [3.07, 7.78, 5.11], "O41": [2.43, 6.74, 10.54], "O42": [8.82, 1.16, 9.53], "O43": [2.24, 3.98, 10.52], "O44": [-0.36, 1.0, 6.62], "O45": [4.44, 1.03, 6.43], "O46": [8.62, 8.39, 2.62], "O47": [10.34, 3.74, 9.62], "O49": [2.86, 8.07, 8.0], "O51": [7.7, 3.65, 10.94], "O52": [2.42, 10.4, 5.95], "O53": [7.6, 1.39, 6.74], "O54": [4.68, 6.14, 1.13], "O56": [1.59, 5.27, 5.38], "O57": [3.94, 1.25, 0.39], "O59": [10.65, -0.16, 1.92], "O60": [3.64, 0.04, 3.63], "O61": [1.87, 5.17, 2.48], "O62": [0.27, 7.89, 1.34], "O63": [1.83, 2.25, 5.12], "O64": [2.56, 9.7, 10.88], "O65": [9.66, 2.17, 1.31], "O66": [4.22, 2.95, 3.61], "O67": [5.53, 9.04, 6.15], "O69": [3.33, 11.05, 8.7], "O70": [6.29, 3.69, 5.66], "O71": [5.58, 6.58, 6.69], "O73": [9.94, 3.62, 6.43], "O75": [5.84, 8.0, 3.54], "O76": [4.08, 3.71, 7.27], "O77": [1.8, 13.05, 2.09], "O78": [8.31, 9.68, 7.24], "O79": [10.07, 5.2, 1.17], "O80": [9.75, 1.26, 4.14], "O81": [7.25, 4.51, 8.08], "O82": [7.37, 6.64, 0.16], "O83": [0.77, 0.86, 10.06], "O84": [4.49, 5.72, 4.3], "O85": [0.46, 9.7, 8.33], "O87": [1.98, 5.29, 8.12], "O88": [4.45, 2.6, 9.48], "O89": [0.07, 3.41, 3.52], "Zn90": [7.65, 11.22, 8.28], "Zn91": [4.48, 10.38, 10.43], "Zn92": [3.09, 5.09, 0.92], "Zn95": [2.04, 2.07, 11.02], "Zn96": [8.04, 3.33, 6.8], "Zn98": [2.24, 3.39, 3.44], "Zn99": [2.23, 3.81, 6.51], "Zn100": [6.07, 1.65, 5.54], "Zn101": [0.58, 10.36, 6.49], "Zn102": [3.82, 1.47, 2.34], "Zn103": [8.02, 5.79, 9.24], "Zn104": [2.68, 6.2, 3.88], "C105": [4.78, 2.29, -0.11]}}, {"charge": "−1", "unpaired_electrons": 1, "carriers": "on or beside the defect", "formation_energy_in_r2scan_ev": 8.22, "correction_included_in_hse06_ev": 0.07, "bonds_of_the_added_C": "O at 1.33, Zn at 2.10, Zn at 2.14, In at 2.25, In at 2.34 Å", "new_bonds_between_anions": ["O57–C105 at 1.33 Å"], "shortest_new_or_shortened_unbridged_contacts_between_the_films_cations": ["In24–In28 at 2.71 Å"], "atoms_with_most_spin": [{"atom": "C105", "spin": 0.37}, {"atom": "O57", "spin": 0.29, "from_the_added_atom_angstrom": 1.3, "bonds": "C at 1.33, Zn at 1.99, Ga at 2.31 Å"}], "other_minima": [{"uncorrected_energy_over_this_in_hse06_ev": 0.13, "unpaired_electrons": 1, "carriers": "some trapped elsewhere in the film"}], "unpaired_electrons_tried_in_either_method": [1], "starts": {"HSE06": 2, "r²SCAN": 37}, "largest_force_ev_per_angstrom": 0.049, "relaxed_positions_of_atoms_that_moved_over_0.15_angstrom": {"Ga3": [10.58, 1.87, 2.51], "Ga5": [3.14, 0.99, 5.14], "Ga14": [3.98, 1.44, 8.24], "In17": [9.42, 0.02, 10.97], "In24": [11.3, 9.85, 3.05], "In28": [2.73, 11.05, 2.12], "In29": [6.39, 1.16, 10.71], "O32": [2.4, 2.46, 8.26], "O36": [6.46, 10.43, 9.63], "O42": [8.45, 1.53, 9.9], "O45": [4.43, 1.17, 6.43], "O46": [8.54, 8.22, 2.71], "O51": [7.83, 4.26, 10.26], "O52": [2.45, 10.5, 5.7], "O57": [3.34, 1.42, -0.41], "O58": [10.38, 9.7, 4.91], "O59": [10.26, 0.12, 1.86], "O60": [4.08, 0.74, 3.59], "O64": [2.33, 9.64, 10.86], "O65": [9.18, 2.68, 1.61], "O68": [3.09, 7.96, 2.37], "O69": [3.36, 10.76, 8.56], "O77": [1.5, 13.02, 1.84], "O82": [7.48, 6.77, 0.34], "O89": [0.13, 3.5, 3.48], "Zn91": [4.41, 10.06, 10.32], "Zn95": [1.65, 2.23, 10.76], "Zn97": [9.69, 7.89, 5.06], "Zn103": [8.22, 5.78, 9.12], "C105": [4.07, 0.74, 0.47]}}, {"charge": "−2", "unpaired_electrons": 0, "formation_energy_in_r2scan_ev": 9.81, "correction_included_in_hse06_ev": 0.39, "bonds_of_the_added_C": "Zn at 1.98, Zn at 1.99, Zn at 2.06, In at 2.18, In at 2.25 Å", "unpaired_electrons_tried_in_either_method": [0], "starts": {"HSE06": 1, "r²SCAN": 18}, "largest_force_ev_per_angstrom": 0.018, "relaxed_positions_of_atoms_that_moved_over_0.15_angstrom": {"Ga1": [1.86, 8.1, 0.8], "Ga3": [10.65, 1.64, 2.24], "Ga5": [3.33, 1.07, 5.07], "Ga8": [0.02, 5.35, 2.75], "Ga12": [5.0, 7.06, 5.01], "Ga13": [1.42, 10.23, 9.02], "Ga14": [3.99, 1.35, 8.1], "In16": [0.73, 5.16, 10.19], "In17": [9.13, 0.03, 10.57], "In18": [3.79, 9.29, 6.85], "In20": [1.41, 6.92, 7.28], "In22": [9.39, 7.27, 0.71], "In23": [0.36, 2.17, 8.04], "In24": [10.42, 9.64, 2.71], "In26": [8.99, 0.03, 5.69], "In28": [3.04, 10.69, 2.18], "In29": [6.19, 1.13, 10.82], "O34": [9.81, 6.22, 4.08], "O36": [7.04, 10.56, 9.76], "O40": [3.41, 7.99, 5.14], "O41": [2.37, 6.68, 10.66], "O42": [8.25, 1.81, 9.85], "O43": [2.65, 4.0, 10.64], "O44": [0.04, 0.87, 6.19], "O45": [4.58, 1.33, 6.37], "O46": [8.61, 8.51, 2.57], "O47": [10.65, 3.35, 9.8], "O49": [3.18, 7.66, 7.94], "O50": [10.07, 6.54, 9.61], "O52": [2.66, 10.65, 5.82], "O53": [7.65, 1.26, 6.85], "O55": [9.21, 9.06, 10.39], "O56": [1.63, 5.74, 5.54], "O57": [1.45, 2.22, 1.77], "O58": [10.19, 9.57, 4.82], "O59": [10.26, 0.08, 1.33], "O60": [4.24, 0.7, 3.55], "O61": [1.87, 5.66, 2.61], "O62": [0.26, 7.95, 1.61], "O63": [2.18, 2.54, 5.0], "O64": [2.03, 9.61, 10.64], "O65": [9.26, 2.73, 1.61], "O67": [5.8, 9.59, 6.92], "O68": [3.13, 8.47, 2.1], "O69": [3.23, 10.72, 8.48], "O70": [6.42, 2.79, 4.19], "O71": [5.65, 6.81, 6.69], "O72": [7.73, 7.7, 5.28], "O73": [10.51, 3.46, 6.62], "O74": [10.22, 6.86, 6.88], "O75": [5.77, 7.86, 3.54], "O77": [1.3, 10.66, 3.22], "O80": [9.79, 1.46, 3.94], "O83": [0.09, 0.4, 9.16], "O85": [0.76, 8.95, 7.89], "O86": [6.91, 5.21, 2.93], "O87": [1.72, 5.17, 8.35], "O88": [5.53, 1.9, 8.93], "O89": [0.23, 3.81, 3.76], "Zn91": [4.0, 10.19, 10.34], "Zn93": [7.77, 6.82, 3.55], "Zn94": [10.52, 5.18, 5.73], "Zn95": [2.65, 2.09, 11.03], "Zn96": [7.26, 2.64, 8.22], "Zn99": [2.95, 4.33, 5.75], "Zn100": [6.25, 1.34, 5.44], "Zn101": [0.96, 10.44, 5.18], "Zn102": [4.58, 1.98, 2.02], "Zn104": [2.45, 6.74, 4.06], "C105": [3.94, 0.73, 0.52]}}]}